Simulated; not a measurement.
{"formula": "ZnVCl4", "space_group": "P2/m", "property": "one free layer's structure and bands, and the energy to peel it off the crystal", "method": {"name": "r²SCAN+U+rVV10 (U = 1 eV on V), with HSE06 for the gap that is marked so", "program": "dft", "known_error": "Layers with moments or a Hubbard U are all but untested against measurement, and in our tests of r²SCAN+rVV10 on others its exfoliation energies lay within the wide scatter of measurements for three crystals and 35% under the one measurement for a fourth, the gaps of 11 monolayers were on average a fifth narrower than tunnelling spectra give on a substrate (which itself narrows them), and the ionisation energies of three dichalcogenides were within 0.15 eV of the usual values on a substrate, so that with the narrow gaps their affinities came out 0.4 to 0.6 eV too large, while wide-gap BN's ionisation energy was 1.5 eV too small. Those tests were all without HSE06."}, "notes": ["The gap is called direct or indirect in the zone of the layer's magnetic cell.", "X lies along the layer's a, and Y along its b.", "The layer's gap and levels depend on the Hubbard U, and on the program: in our tests on three such layers, two programs' gaps differed by 0.03 to 0.5 eV.", "The layer's values leave out spin–orbit coupling.", "The free layer keeps the order of spins that it has within the crystal, and no other was tried.", "The shortest contact between the crystal's layers is Cl–Cl.", "The layer was relaxed with about 14 Å of vacuum between its images, keeping its symmetry, and wasn't tested for distortions or unstable vibrations. Its cell is converged to about 0.3% by its stress, with any steps made between relaxations in fixed cells.", "The space group and the ground state are the bulk crystal's, as are the sizes of the errors in the later notes, though their warnings about the method hold for the layer too.", "The remaining notes are on the crystal's structure and ground state.", "In our tests on five chlorides and bromides, the gap in r²SCAN with a U was up to 1.5 eV too narrow.", "r²SCAN+U+rVV10 can choose the wrong magnetic order, or give one to a crystal that really has none."], "caution": "Some of these results are doubtful; see the notes after them.", "structure": {"free_layer": {"layer_group_in_its_standard_setting": "p2/m11", "cell": {"a": 6.224, "b": 7.093, "gamma": 90.0}, "columns": ["element", "x", "y", "height_Å", "moment_within_its_sphere_μB"], "atoms": [["Zn", 0.5, 0.25, 0.0, 0.0], ["Zn", 0.5, 0.75, 0.0, 0.0], ["V", 0.0, 0.0, 0.0, -2.47], ["V", 0.0, 0.5, 0.0, 2.47], ["Cl", 0.8278, 0.25, -1.379, 0.0], ["Cl", 0.8278, 0.75, -1.379, 0.0], ["Cl", 0.3344, 0.0, -1.362, 0.0], ["Cl", 0.3344, 0.5, -1.362, 0.0], ["Cl", 0.6655, 0.0, 1.362, 0.0], ["Cl", 0.6655, 0.5, 1.362, 0.0], ["Cl", 0.1722, 0.25, 1.379, 0.0], ["Cl", 0.1722, 0.75, 1.379, 0.0]], "relaxed_in": "r²SCAN+U+rVV10 (U = 1 eV on V)"}, "bulk_crystal": {"cell": {"a": 6.224, "b": 3.547, "c": 5.78, "beta": 90.48}, "sites": [["Zn", "1a", 0, 0, 0], ["V", "1e", 0.5, 0.5, 0], ["Cl", "2m", 0.3297, 0, 0.2382], ["Cl", "2n", 0.1638, 0.5, 0.7651]], "relaxed_in": "r²SCAN+U+rVV10 (U = 1 eV on V)", "starting_structure": "a calculated one from the Alexandria database"}}, "values": {"exfoliation_energy_meV_per_Å2": 13.3, "exfoliation_energy_meV_per_atom": 49, "layer_band_gap_eV": 3.22, "layer_gap_is_direct": null, "layer_least_direct_gap_eV": 3.23, "layer_least_direct_gap_at": "X", "layer_band_gap_hse06_eV": 4.04, "layer_ionisation_energy_eV": 6.17, "layer_electron_affinity_eV": 2.95, "layer_magnetic_order": "antiferromagnetic", "layer_thickness_between_outermost_nuclei_Å": 2.76, "layer_strain_when_freed_percent": 0.0, "layer_spacing_in_the_crystal_Å": 5.78, "shortest_contact_between_layers_Å": 3.67}, "ground_state": {"method": "r²SCAN+U+rVV10", "program": "dft", "energy_above_hull_meV_per_atom": 6, "magnetic_order": "antiferromagnetic"}, "notes_on_the_results": {"notes": ["The layer's gap comes out indirect, with its valence top at S and its conduction bottom at X, but by under 0.1 eV, too little for the method to settle.", "In HSE06, by the DFT code, at the same positions and without spin–orbit coupling, the layer's gap is 4.04 eV. The crystal's gap in HSE06 is 3.86 eV.", "The cell given is the layer's magnetic one, with 2 times the area of its chemical cell."]}, "run_times": {"this_property": ["r²SCAN+U+rVV10 single point, 7 runs (12 atoms, 80 k-points, spin-polarised): 8 to 20 s each on 16 vCPUs (Intel Xeon), summing to 98 s.", "r²SCAN+U+rVV10 single point, 2 runs (12 atoms, 16 k-points, spin-polarised, cell with vacuum): 47 to 52 s each on 4 vCPUs (Intel Xeon).", "r²SCAN+U+rVV10 relaxation in a fixed cell, 3 runs (12 atoms, 16 k-points, spin-polarised, cell with vacuum): from 14 s (4 steps) to 25 s (3 steps) on 16 vCPUs (Intel Xeon), summing to 63 s.", "r²SCAN+U+rVV10 single point with band energies, 2 runs (12 atoms, 16 k-points, spin-polarised, cell with vacuum): 18 s (bands at 56 k-points) and 22 s (bands at 32 k-points) on 16 vCPUs.", "HSE06 single point with band energies (12 atoms, 8 k-points, bands at 4 k-points, spin-polarised, cell with vacuum): 23 s on 32 vCPUs (Intel Xeon).", "HSE06 single point with band energies (12 atoms, 3×3×3 k-mesh, bands at 8 k-points, spin-polarised): 47 s on 16 vCPUs (Intel Xeon).", "Together these used 85 vCPU-minutes."]}}